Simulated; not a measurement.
{"formula": "CoAuGe2", "space_group": "R-3m", "property": "plasma frequency and Fermi velocity", "method": {"name": "r²SCAN", "program": "The DFT code and BoltzTraP2 26.3.1", "known_error": "In our tests on 28 metals, its plasma frequencies missed the measured ones by 13% in the median and were mostly too high, most of all in the magnets Fe and FeSn, at 1.7 and 2.6 times the measured."}, "notes": ["BoltzTraP2 interpolated the bands from 3136 irreducible k-points. The sums over the Fermi surface are at 300 K, without spin–orbit coupling. The plasma frequency is Drude's, unscreened. All electrons are taken to have one mean free path λ, which isn't calculated. Correlations that make electrons heavier are left out.", "These are the figures of the magnetic order that is given, and can change much with that order.", "The remaining notes are on the crystal's structure and ground state.", "r²SCAN puts the magnetic metals Cr, Fe and Co too low in energy beside many of their compounds, so one that has been made can seem unstable, most of all where that element is among its competing phases.", "r²SCAN can give a metal moments that are too large, or that the real one lacks, and can choose the wrong order."], "values": {"plasma_frequency_eV": 3.64, "rms_fermi_velocity_1e5_m_per_s": 4.68, "resistivity_times_mean_free_path_1e-16_ohm_m2": 20.4, "lowest_plasma_frequency_eV": 1.06, "highest_plasma_frequency_eV": 4.39, "resistivity_times_mean_free_path_along_best_axis_1e-16_ohm_m2": 14.3, "resistivity_times_mean_free_path_along_worst_axis_1e-16_ohm_m2": 145}, "structure": {"cell": {"a": 2.974, "c": 25.179}, "sites": [["Co", "3a", 0, 0, 0], ["Au", "3b", 0, 0, 0.5], ["Ge", "6c", 0, 0, 0.4008]], "relaxed_in": "r²SCAN", "starting_structure": "a calculated one from the Alexandria database"}, "ground_state": {"method": "r²SCAN", "program": "dft", "energy_above_hull_meV_per_atom": 144, "magnetic_order": "antiferromagnetic"}, "notes_on_the_results": {"notes": ["The plasma frequency is 4.39 eV in the ab plane and 1.06 along c, with a root mean square of 3.64. On their own k-mesh, these sums have 0.37 states per eV and atom at the Fermi level.", "The resistivity times λ is 14.3 × 10⁻¹⁶ Ω m² in the ab plane and 145 along c, with a harmonic mean of 20.4."]}, "run_times": {"this_property": ["r²SCAN single point with band energies, 13 runs (8 atoms, 1,728 k-points, spin-polarised): from 20 s (bands at 65 k-points) to 47 s (bands at 450 k-points) on 16 vCPUs (AMD EPYC), summing to 7.9 min.", "BoltzTraP2, band interpolation and Boltzmann transport, 5 runs (8 atoms, 10 bands): from 10 s (65 irreducible k-points) to 86 s (3,136 irreducible k-points) on 4 vCPUs (Intel Xeon), summing to 2.4 min.", "Together these used 2.3 vCPU-hours."]}}